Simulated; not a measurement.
{"formula": "BiB2O4F", "space_group": "P3_2", "property": "point defect", "of": {"defect": "interstitial F"}, "method": {"name": "r²SCAN supercell at one k-point, searched from several starting structures in PBEsol, corrected for its size, and set against HSE06's band edges", "program": "VASP 6.6.1, with our DFT code for the band edges and the permittivity, and pydefect 0.10.1 for the correction", "known_error": "This sort of defect wasn't checked systematically, but donors' levels deeper than 0.1 eV were 0.4 eV from measured ones on average, and anion vacancies' 0.6 eV; formation energies were 0.5 eV off for Schottky and Frenkel pairs, nearly all in halides, and a like calculation of neutral oxygen vacancies was 0.8 eV off."}, "notes": ["Charges from +1 to −1 were calculated, in a supercell of 72 atoms whose images lie 9.3 Å apart. There, at one mean-value k-point, away from Γ, VASP relaxed nine defect structures with PBEsol, and then, with r²SCAN, the best at each charge that the defect held. A relaxation stops, often at its first step in the second functional, once it is predicted to gain under 4 meV more in the first or 8 meV in the second, and that gain is counted. One that runs out of steps may have up to 50 meV left. The size correction (after Kumagai and Oba) uses a static permittivity of 12.3 to 14.9 by axis.", "The remaining notes are on the crystal's structure and ground state.", "With spin–orbit coupling a gap in r²SCAN is usually too narrow, so it needn't be nearer the real one than the gap without."], "caution": "Some of these results are doubtful; see the notes after them.", "structure": {"cell": {"a": 6.722, "c": 6.47}, "sites": [["Bi", "3a", 0.0393, 0.4331, 0], ["B", "3a", 0.017, 0.3965, 0.4506], ["B", "3a", 0.0237, 0.9035, 0.0018], ["O", "3a", 0.0375, 0.0946, 0.886], ["O", "3a", 0.149, 0.5914, 0.3149], ["O", "3a", 0.1529, 0.3528, 0.6007], ["O", "3a", 0.3108, 0.1089, 0.6404], ["F", "3a", 0.5763, 0.1445, 0.9025]], "relaxed_in": "r²SCAN", "starting_structure": "a measured one from the Crystallography Open Database"}, "values": {"host_band_gap_eV": 5.95, "stable_charges": [1, 0, -1], "transition_levels": [{"charges": "+1/0", "above_valence_band_eV": 0.83, "below_conduction_band_eV": 5.12}, {"charges": "0/-1", "above_valence_band_eV": 1.24, "below_conduction_band_eV": 4.71}], "formation_energy_with_fermi_level_at_valence_band_top_eV": {"+1": 2.28, "0": 3.1, "-1": 4.34}, "formation_energy_with_fermi_level_in_mid_gap_eV": 1.37, "growth_for_these_energies": {"favours_the_defect": "most", "chemical_potentials_from_elements_at_0_K_eV": {"F": -2.65}, "in_equilibrium_with": ["O₂ gas at 1000 K and 1 bar", "solid BiF₃ from the Materials Project", "solid B₂O₃ from the Materials Project"]}, "opposite_growth": {"chemical_potentials_from_elements_at_0_K_eV": {"F": -3.58}, "in_equilibrium_with": ["elemental Bi", "solid BiB₃O₆ from the Materials Project"], "adds_to_formation_energy_eV": 0.93}, "unpaired_electrons": {"+1": 0, "0": 1, "-1": 0}, "capture_of_a_carrier": {"charge_before": 0, "captures": "electron", "zero_phonon_line_eV": 4.71, "relaxation_energy_eV": 2.31, "mean_phonon_energy_meV": 76, "huang_rhys_factor": null, "classical_barrier_to_nonradiative_capture_eV": 0.62, "emission_peak_if_radiative_eV": 2.4, "emission_width_at_300_K_eV": 1.04}}, "ground_state": {"method": "r²SCAN", "program": "our DFT code", "energy_above_hull_meV_per_atom": 0, "magnetic_order": "none"}, "notes_on_the_results": {"notes": ["Aligned by the mean electrostatic potential, HSE06's valence-band top lies 0.77 eV below r²SCAN's, and its conduction-band bottom 0.26 eV above r²SCAN's, whose gap is 4.92 eV with the supercell's settings. These values leave out spin–orbit coupling, which narrows the ground state's gap by 0.91 eV. Unless it is said below, a deep level stays put while those edges move, so its depth changes by that edge's shift.", "At a charge of −1, it has 1 Bi at 2.22 Å, 1 F at 2.36 Å, 5 O at 2.40 to 2.58 Å and 2 B at 2.52 Å. At a charge of 0, with one unpaired electron and 87% of the atoms' spin on one O and one F, it has 1 O at 1.95 Å and 1 F at 2.31 Å. At a charge of +1, it has 1 O at 1.47 Å, and one F atom has moved 0.7 Å away from it.", "From its element at 0 K, whatever else that would form, it costs 2.65 eV less.", "At a charge of 0 the defect can capture an electron from the conduction-band bottom, which frees 4.71 eV. The atoms then move, by 6.5 amu^½ Å in mass-weighted distance, and give 2.31 eV to phonons, so the emission peaks at 2.40 eV. Of that relaxation, 0.46 eV is the correction for the cell's size, mostly for the ions' polarisation beyond it. The motion and its forces are only those within the cell. By the forces that set off that motion, the phonons' mean energy is 76 meV, and so the Huang–Rhys factor is 30. That makes the band 0.99 eV wide at half its height in the cold, and 1.04 eV at 300 K. The two states' parabolas cross 0.62 eV up, which is the classical barrier to capture without light. Any error in HSE06's gap passes into these energies. Stiff modes rule the phonons' mean energy, and far softer ones the atoms' motion, so that Huang–Rhys factor can't be trusted. The electron is taken from its band's edge, though by this method it first traps itself in this crystal, by 1.07 eV, which would lower the zero-phonon line by as much. In our tests in GaN, this method's emission peaks were 0.15 to 0.9 eV too low.", "F₂ and O₂ are taken as no richer than at 1000 K and 1 bar, and all else is at 0 K. With the Fermi level less than 1.61 eV below the conduction-band bottom its energy is below zero, so it would form until it had pushed the Fermi level back.", "By this method, the last hole at a charge of +1 is bound hardly more deeply, if at all, than one that traps itself in the perfect crystal, which gains 0.90 eV with its self-interaction avoided. So it may belong or pass to the host, and that charge may not be stable. Each charge's spin was chosen at a k-point that splits degenerate levels, and in PBEsol unless another came close there, so a higher one may be the true one. Only its likeliest places were calculated, so a lower one may have been missed. Only the nearest neighbours are listed, so longer bonds may be left out. In such a compound of Bi, HSE06's gap may be too wide as well as too narrow, and the levels' depths err with it. The edges' error also passes into the formation energies of charged states, and of those with a shallow or localised carrier.", "The remaining notes are on the crystal's structure and ground state.", "Without spin–orbit coupling, a wide gap in r²SCAN of an oxide of Bi is typically within about 10% of the measured edge of absorption."]}, "run_times": {"this_property": ["Our DFT code, r²SCAN single point (24 atoms, 4×4×4 k-mesh): 18 s on 4 vCPUs (AMD EPYC).", "Our DFT code, HSE06 single point with band energies (24 atoms, 3×3×3 k-mesh, bands at 4 k-points): 93 s on 16 vCPUs (AMD EPYC).", "Our DFT code, r²SCAN single point with band energies (24 atoms, 96 k-points, bands at 4 k-points): 23 s on 4 vCPUs (AMD EPYC).", "Our DFT code, r²SCAN DFPT Γ-point phonons, permittivity and Born charges with their ground state (24 atoms, 4×4×4 k-mesh, further k-points of its own for the field's response): 48 s on 16 vCPUs (AMD EPYC).", "pydefect, finite-size charge corrections, 11 runs: 2 to 3 s each on 4 vCPUs (AMD EPYC), summing to 25 s.", "Its runs, timed or not, include those on the perfect crystal, and any on an element, but not those behind its hull of competing phases."]}}